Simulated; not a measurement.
{"film": "amorphous Ga–Zn oxide (Ga:Zn = 1:1)", "defect": "one added H", "method": "Plane-wave PAW DFT in VASP 6.6.1, with the potentials In_d, Ga_d_GW, Zn, O and H, at 450 eV, in a periodic amorphous cell of about 72 metal atoms, made self-consistent at the one k-point (¼, ¼, ¼). Each run begins with a rough one in PBEsol, which in a charged cell gives a BRMIX warning, as it starts from neutral atoms. Every run is a single point at a structure that r²SCAN relaxed in our DFT code, in a cell that a learned potential had quenched. A defect's structure is a minimum from a search about one site. It needn't be the lowest there, nor its charge the stable one. The cell has one defect for about 100 O, and a uniform background cancels any charge. Its O are matched to the perfect film's by the least movement, which also names any vacant site, and a distance from the defect is from the nearest of that site and its H. r²SCAN and LAK are meta-GGAs, and HSE06 is a screened hybrid. A shift is a core electron's binding energy, as XPS sees it, less its element's mean in the perfect cell. An initial-state shift has no hole, and is that of the depth of r²SCAN's 1s level, for the metals too. A shift with the hole comes from the cost in total energy of taking an electron from one atom's O 1s, In 3d, Ga 2p or Zn 2p shell and out of the cell, while the valence electrons relax, without spin, and the atoms and the other core electrons are held. That cost less the 1s level's depth is set against its mean over eight O, or two atoms of that metal, drawn at random from the perfect cell, and the difference is added to the initial-state shift. A defect's cell is aligned with the perfect one on the levels of the half of the atoms that lie furthest from the defect. The atoms described are any hydroxyl's O, the nearest metal to any H on metal and, where electrons are trapped, the nearby metal or pair of metals whose spheres gain most s electrons in r²SCAN. Beside an H, those must also match the metals that hold the electrons in our DFT code. If that leaves no O or no metal, the most changed one is added, which is that within 4 Å whose 1s level the defect moves most, up or down. In, Ga and Zn count as bonded to O within 2.65, 2.35 and 2.5 Å, and to H within 2.45, 2.2 and 2.25, and H to O within 1.3.", "film's_making": "The film is modelled by 8 cubic, periodic and stoichiometric cells of 162 atoms, with no surface and no hydrogen of their own. A learned potential cooled each from a melt, at 10 K/ps from 1,900 to 700 K, at no pressure. r²SCAN relaxed the cells to zero pressure, though a cube keeps a shear stress of about 1 GPa, and aged them: it put a vacancy (neutral, and +2) or a proton at each O, or a hydride beside each metal atom, relaxed, undid that and relaxed again, and kept any form that was over 0.04 eV lower with no O–O or metal–metal bond. A wider search can still find lower ones. A sputtered or ALD film isn't made so, and its structure may differ.", "known_errors": "An initial-state shift can have the wrong sign beside a defect: in our first 450 or so defects, r²SCAN's hole added 0.4 to 1.0 eV at a hydroxyl, and took 0.3 to 1.0 eV from a metal with trapped electrons, 0.2 ± 0.1 from a hydride's metal and 0.1 ± 0.2 from an O beside a vacancy. Beside a charged defect that was alone, with no free carriers, the shifts would be roughly 0.2 eV higher for each positive charge and lower for each negative one, which can be 100% of them, and that isn't added. The few drawn atoms leave the zero of the shifts with a hole unsure by about 0.04 eV, or 8% of a shift of 0.5 eV. In five defects' cells, a cutoff of 600 eV or four k-points moved r²SCAN's shifts by at most 0.01 eV, or 2% of their mean size. Between gases, such shifts were within about 5% of those of PySCF with all electrons, though each metal had only two or three gases. No larger cell was tried, and no second code has repeated a film.", "lab_check": "Against hydroxyls' measured O 1s shifts in eight crystalline hydroxides and oxyhydroxides, r²SCAN's were 14% (0.16 eV) off on average, mostly too small, which passes our bar of 25%. LAK's and HSE06's were 12% off. In amorphous InGaZnO₄, ZnGa₂O₄ and ZnAl₂O₄, seven separations of O 1s from a metal's line, less the same in that metal's own oxide, were 92% (0.23 eV) off in r²SCAN, which misses that bar, though the sources themselves scatter by 0.1 to 0.3 eV. The shifts of metal–metal bonds in GaSe and InSe had the right sign and were 33% too small, but are too few for a test. No shift at a vacancy or a hydride was checked.", "series": "XPS shifts: added H atoms in amorphous Ga–Zn oxide (Ga:Zn = 1:1)", "cell": {"name": "cell 8, site 98", "atoms_with_no_defect": "Ga36 Zn36 O90", "side_Å": 12.65, "film's_density_g/cm³": 5.17}, "charge": "−1", "hydrogen_is": "H on metal", "atoms_within_4_Å_of_the_defect_or_described_below,_by_their_numbers_in_this_cell,_xyz_in_Å": "H 162: 0.00 0.00 0.00; Zn 41: -0.30 -1.61 -0.16; Ga 6: -0.58 0.71 1.51; Zn 38: -1.25 1.59 -1.29; O 139: 1.08 1.70 1.41; O 119: 0.47 1.21 -2.11; O 137: -0.34 -1.01 2.27; O 147: -2.14 1.26 0.53; O 128: 0.29 -1.79 -2.01; O 98: -2.27 -1.85 0.07; Ga 31: -0.15 -0.31 -2.96; O 111: -1.86 0.11 -2.44; Zn 59: 2.50 0.45 1.85; O 123: 2.61 -1.40 1.10; O 142: 0.36 -3.41 0.52; Zn 51: -3.47 -0.23 0.14; Zn 40: -2.01 -2.02 2.07; O 85: -1.18 1.48 3.17; O 144: -1.35 3.47 -0.96; Ga 5: 1.89 -3.07 1.47; Ga 28: 1.74 2.38 -2.57", "about_this_form": ["This form came from a search for H on metal, which usually isn't the lowest at this charge: in r²SCAN a hydroxyl beside a metal–metal bond is often lower."], "atoms": [{"line": "O 1s of atom 137", "is": "the most changed O within 4 Å", "neighbours_(and_how_many_O_each_metal_has)": "Ga at 1.90 Å (4 O), Zn at 1.95 Å (5 O), Zn at 1.96 Å (4 O)", "from_the_defect_Å": 2.51, "in_the_perfect_film": "Ga at 1.85 Å (4 O), Zn at 2.03 Å (4 O), Zn at 2.04 Å (4 O), Zn at 2.38 Å (5 O)", "moved_from_there_Å": 0.45, "initial-state_shift_in_r²SCAN_eV": -0.56, "of_which_the_change_from_the_perfect_film_eV": -0.78, "shift_with_the_hole_eV": {"r²SCAN": -0.7, "LAK": -0.73, "HSE06": -0.76}}, {"line": "Zn 2p of atom 41", "is": "the nearest metal to an H on metal", "neighbours": "O at 1.95, 1.99 and 2.04 Å; H at 1.64 Å; nearest metal Zn at 2.84 Å", "from_the_defect_Å": 1.64, "in_the_perfect_film": "O at 1.90, 1.98, 2.01 and 2.04 Å; nearest metal Zn at 2.73 Å", "moved_from_there_Å": 0.19, "initial-state_shift_in_r²SCAN_eV": -0.01, "of_which_the_change_from_the_perfect_film_eV": -0.17, "shift_with_the_hole_eV": {"r²SCAN": -0.25, "LAK": -0.26, "HSE06": -0.3}}], "other_atoms_within_4_Å": {"columns": "the atom (and its neighbours), its distance from the defect in Å, its initial-state shift in r²SCAN, and the change in that from the perfect film, in eV", "rows": ["Ga 6 (4 O and 1 H, was 4 O) 1.77 -0.16 -0.30", "Zn 38 (4 O) 2.40 -0.29 -0.18", "O 139 (Ga2Zn) 2.46 -0.14 -0.41", "O 119 (Ga2Zn) 2.48 -0.67 -0.22", "O 147 (GaZn3) 2.54 -0.18 -0.38", "O 128 (Ga2Zn) 2.71 -0.47 -0.34", "O 98 (GaZn3) 2.93 -0.46 -0.09", "Ga 31 (4 O) 2.98 -0.60 -0.19", "O 111 (Ga2Zn) 3.07 -0.60 -0.14", "Zn 59 (4 O) 3.15 0.24 -0.20", "O 123 (Ga2Zn) 3.16 0.20 -0.08", "O 142 (Ga2Zn) 3.47 0.16 -0.01", "Zn 51 (5 O) 3.48 -0.40 -0.11", "Zn 40 (4 O) 3.52 -0.07 -0.30", "O 85 (Ga2Zn) 3.69 -0.18 -0.39", "O 144 (GaZn2) 3.84 -0.71 -0.15", "Ga 5 (4 O) 3.90 0.01 -0.10", "Ga 28 (4 O) 3.91 -0.53 -0.06"]}, "initial-state_shifts_in_r²SCAN_of_the_cell's_90_O": {"mean_change_from_the_perfect_film_of_the_11_within_4_Å_eV": -0.27, "greatest_eV": {"here": 1.09, "at_the_same_sites_in_the_perfect_film": 1.09}, "number_over_+0.8_eV": {"here": 2, "at_the_same_sites_in_the_perfect_film": 2}}, "rough_addition_to_the_shifts_beside_the_defect_if_it_were_alone,_with_no_background_or_free_carriers,_as_a_point_charge_in_the_film's_calculated_static_permittivity_eV": -0.24, "mean_seconds_for_one_hole_on_16_vCPUs,_with_the_last_two_starting_from_r²SCAN's_orbitals": {"the start in PBEsol": 220, "r²SCAN": 255, "LAK": 274, "HSE06": 2396}, "run_times": ["r²SCAN ground state, with core levels and field gradients, in VASP, 2 runs (162 to 163 atoms): 503 to 551 s each on 16 vCPUs (AMD EPYC, Intel Xeon).", "single points with a core hole in r²SCAN, then LAK, then HSE06, in VASP, 2 runs (163 atoms): 3,008 to 3,286 s each on 16 vCPUs (AMD EPYC).", "LAK ground state, with core levels and field gradients, in VASP (163 atoms): 466 s on 16 vCPUs (Intel Xeon).", "HSE06 ground state, with core levels and field gradients, in VASP (163 atoms): 4,284 s on 16 vCPUs (AMD EPYC)."]}